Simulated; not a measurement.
{"material": "amorphous SiO₂/largely crystalline HfO₂ with an oxide layer of 50% Be and 50% Y", "family": "dipole layers between amorphous silica and largely crystalline hafnia", "design": {"dopant": "Be", "codopant": "Y", "share": 50}, "added_cations_1e14_per_cm2": {"Be": 3.63, "Y": 3.63}, "method": "Learned potentials made this structure. NEP89 quenched the two films, and PET-MAD relaxed them, and then, with every mass set to 25 u, melted the middle of the stack at 5000 K, held it at 3200 K for 4.5 ps, cooled it to 1400 K in 9 ps and then to 100 K, and relaxed it. r²SCAN at 500 eV (PAW, Γ point, dipole correction) then relaxed it for up to 12 steps, towards 0.12 eV/Å. Atoms tagged 0 stayed where the potentials put them, and those tagged 2 moved as one body. The undoped stacks' and crystalline oxides' values were calculated beforehand in the DFT code, with the same PAW files. A threshold shift is the vacuum step of a blank, which is the same stack with a layer of HfO₂, less this stack's.", "check_against_measurements": "This method missed its check: for six elements, differences between mean shifts were 0.32 V off, where 0.25 was allowed and predicting no change gives 0.44. That supports a large change's direction, and not its size. The other quantities are unchecked. No measured shift was compared for Be. Measured with Y alone, in other stacks: −0.14 V for 0.1 nm of its oxide, and −0.22 V for 0.7 nm (Zheng et al., IEEE Transactions on Electron Devices, 2022).", "limits": "There is no silicon channel, gate metal or fixed charge, and the layer was put at the interface by hand. The potentials have no explicit long-range electrostatics. PET-MAD's energies favour large dipoles more than r²SCAN's do, so it probably exaggerates differences between layers. The slab's free faces can set its gap. The melt's height is fixed by an assumed volume for each oxide, which the added thickness mostly repeats.", "note": "This is one small glass. Its step scatters from glass to glass by 0.6 to 1.2 V, depending on the layer, so only the mean of many is a prediction. A state's shares are as the DFT code divides it among the atoms, and another division would give other shares.", "zero_of_the_shifts": "The blank only adds HfO₂ to HfO₂, which should shift nothing, yet its vacuum step lies 0.26 ± 0.05 V from that of the stack with no layer, for an unknown cause. So the zero of these shifts is unsure by about that much, and those from the blank were mostly more negative than the measured ones. This layer's mean shift is negative from the blank and positive from the stack with no layer, so the calculation doesn't show which way it moves a threshold.", "threshold_shift_of_all_cells_V": {"mean": -0.148, "standard_error": 0.07, "cells": 128, "mean_from_the_stack_with_no_layer": 0.117}, "r2SCAN": {"vacuum_step_hafnia_less_silica_eV": -0.218, "slab_gap_eV": 4.482, "highest_filled_state_shares": {"O": 0.94, "Si": 0.0, "Hf": 0.06, "Be": 0.0, "Y": 0.0}, "lowest_empty_state_shares": {"O": 0.39, "Si": 0.0, "Hf": 0.6, "Be": 0.0, "Y": 0.01}, "threshold_shift_V": -0.236, "largest_force_left_eV_per_angstrom": 0.075, "dopants": {"Be": {"effective_coordination_number": 3.17, "oxygen_bond_angstrom": 1.573, "share_of_its_oxygens_on_Si": 0.58, "share_of_its_oxygens_on_Hf": 0.42}, "Y": {"effective_coordination_number": 5.1, "oxygen_bond_angstrom": 2.252, "share_of_its_oxygens_on_Si": 0.65, "share_of_its_oxygens_on_Hf": 0.55}}, "Si_O_Si_bridges": 38, "oxygens_on_one_Si": 20, "O_O_bonds": 0}, "structure_from_the_learned_potentials": {"cell_angstrom": [10.5, 10.5, 29.0], "elements": "O O Si Si Si O O O Si O O Si O O Si O Si O Si Si O O O O O Si O Si O O O O Si O Si Si O O Si O O O O Si O O O O O O Si O O Si O O O O O O Si O Si O Si Si O O O Si Si O O O O O O O Hf O O Hf O Hf O Hf Hf O Hf O Hf Hf O O Hf O O O Hf O O O O O O Hf O O Hf O O Hf O O Hf O Hf O Hf O Hf Hf Hf O Hf O Hf O O O Hf O O O O O O O O O Hf O O Hf Be O O Y O Y O O O O O O Be Y Y Be Be O", "tags": "111000111001100110111010000111100000001000100111101011110011111010111000221111211121221112211211222122211221112111112111122122111212121122111112111111111111111111", "positions_angstrom": [[5.906, 9.129, 10.583], [7.759, 1.024, 11.513], [0.759, 6.271, 11.343], [5.177, 0.056, 7.096], [10.236, 8.836, 7.482], [8.065, 0.122, 8.796], [5.285, 3.96, 10.941], [4.287, 7.934, 12.103], [8.516, 0.284, 10.356], [1.141, 4.42, 7.876], [4.697, 5.555, 5.916], [2.706, 6.798, 13.586], [3.728, 2.361, 9.601], [2.021, 5.082, 5.511], [1.091, 3.98, 6.31], [0.797, 8.946, 15.616], [2.314, 9.308, 15.172], [6.965, 6.523, 7.059], [9.454, 8.166, 10.104], [4.904, 5.04, 9.744], [1.012, 6.096, 9.744], [5.476, 10.496, 8.659], [8.459, 7.026, 9.461], [4.266, 1.364, 6.697], [8.49, 2.088, 7.067], [3.159, 6.142, 6.042], [2.283, 10.496, 5.726], [5.013, 10.389, 10.184], [2.149, 6.386, 12.133], [1.207, 3.703, 14.057], [5.526, 6.457, 10.228], [9.384, 10.019, 6.686], [2.674, 8.983, 6.24], [4.204, 9.258, 6.817], [2.622, 1.268, 6.71], [8.585, 3.684, 6.723], [8.774, 4.814, 7.903], [2.877, 6.382, 7.629], [2.678, 1.175, 9.796], [6.706, 0.15, 6.49], [2.934, 7.616, 5.358], [1.292, 8.655, 7.071], [3.665, 4.931, 16.728], [8.154, 0.487, 7.218], [1.854, 2.555, 6.131], [8.523, 9.197, 11.002], [3.289, 5.007, 9.658], [10.017, 0.823, 10.389], [6.52, 2.473, 13.407], [9.471, 7.399, 7.29], [3.902, 1.18, 15.051], [7.084, 4.106, 6.132], [6.511, 7.568, 15.362], [10.401, 3.927, 13.153], [3.41, 10.258, 10.217], [6.807, 7.636, 12.39], [10.009, 3.853, 5.877], [5.543, 4.683, 8.28], [8.447, 9.059, 16.419], [10.376, 7.633, 11.31], [8.053, 8.008, 15.225], [8.335, 9.008, 13.905], [0.288, 1.295, 11.741], [2.164, 1.002, 8.269], [5.604, 7.692, 11.273], [2.068, 5.464, 8.692], [4.13, 6.129, 13.948], [1.768, 1.496, 11.092], [4.842, 0.21, 14.181], [8.352, 6.4, 7.922], [6.032, 5.204, 6.806], [10.206, 9.215, 9.063], [9.38, 3.327, 21.998], [1.874, 10.188, 21.379], [7.497, 4.235, 16.917], [7.334, 6.849, 18.164], [2.622, 8.449, 13.806], [2.382, 5.093, 19.465], [3.317, 8.588, 21.827], [9.107, 4.022, 14.122], [7.596, 4.5, 19.898], [2.104, 4.105, 15.843], [9.959, 8.671, 23.642], [5.782, 3.66, 20.588], [1.905, 1.593, 23.304], [3.086, 1.551, 21.641], [8.832, 8.639, 18.397], [5.012, 5.694, 20.78], [7.603, 3.25, 14.988], [4.134, 3.37, 21.793], [8.692, 1.408, 21.793], [0.745, 0.066, 19.652], [1.837, 7.362, 17.69], [6.816, 4.744, 22.538], [6.045, 0.009, 20.571], [9.705, 3.35, 18.176], [9.771, 7.021, 21.756], [7.218, 7.734, 23.569], [5.942, 6.608, 22.617], [4.624, 3.726, 18.834], [9.885, 10.163, 21.502], [1.51, 3.543, 21.504], [1.986, 8.639, 23.457], [6.84, 2.068, 21.262], [5.229, 9.189, 18.96], [0.632, 6.914, 23.217], [1.728, 6.803, 21.519], [0.08, 8.648, 19.549], [5.982, 7.346, 19.64], [2.06, 1.821, 19.852], [1.898, 5.018, 23.527], [3.62, 1.864, 18.307], [2.386, 0.426, 15.058], [9.947, 1.678, 19.971], [8.707, 1.598, 18.043], [3.6, 8.781, 16.037], [8.725, 5.231, 21.758], [9.825, 6.869, 18.034], [8.66, 5.103, 18.325], [4.403, 1.286, 16.606], [1.067, 6.856, 19.501], [3.029, 5.164, 21.818], [0.517, 3.376, 23.198], [0.1, 0.354, 13.035], [8.388, 8.531, 22.164], [9.901, 1.411, 23.486], [3.484, 8.627, 18.09], [10.226, 5.179, 19.934], [8.512, 1.608, 15.965], [7.385, 10.324, 22.162], [0.902, 3.501, 19.37], [9.921, 5.202, 23.539], [9.142, 6.833, 15.272], [5.402, 8.379, 21.38], [7.428, 6.828, 21.149], [2.838, 8.106, 19.941], [3.947, 6.754, 22.879], [4.313, 0.012, 22.065], [5.356, 1.214, 11.164], [7.654, 8.947, 19.949], [0.44, 6.849, 16.195], [4.633, 1.417, 19.991], [4.574, 6.647, 18.299], [0.693, 10.261, 23.092], [7.965, 8.616, 12.44], [1.734, 6.217, 14.78], [10.385, 5.212, 12.148], [4.85, 4.05, 13.289], [1.987, 2.906, 17.576], [9.766, 10.492, 14.943], [7.202, 0.886, 18.969], [6.182, 4.627, 14.758], [9.883, 10.486, 17.978], [2.462, 10.374, 18.359], [3.642, 2.736, 14.595], [10.178, 2.731, 12.115], [6.558, 1.54, 12.193], [5.773, 5.768, 16.522], [5.038, 8.566, 14.013], [4.839, 2.532, 10.524], [3.74, 5.094, 18.385], [0.575, 4.971, 16.759]]}, "structure_after_r2SCAN": {"cell_angstrom": [10.5, 10.5, 29.0], "elements": "O O Si Si Si O O O Si O O Si O O Si O Si O Si Si O O O O O Si O Si O O O O Si O Si Si O O Si O O O O Si O O O O O O Si O O Si O O O O O O Si O Si O Si Si O O O Si Si O O O O O O O Hf O O Hf O Hf O Hf Hf O Hf O Hf Hf O O Hf O O O Hf O O O O O O Hf O O Hf O O Hf O O Hf O Hf O Hf O Hf Hf Hf O Hf O Hf O O O Hf O O O O O O O O O Hf O O Hf Be O O Y O Y O O O O O O Be Y Y Be Be O", "tags": "111000111001100110111010000111100000001000100111101011110011111010111000221111211121221112211211222122211221112111112111122122111212121122111112111111111111111111", "positions_angstrom": [[5.913, 9.168, 10.612], [7.771, 1.011, 11.525], [0.771, 6.321, 11.298], [5.177, 0.056, 7.096], [10.236, 8.836, 7.482], [8.065, 0.122, 8.796], [5.3, 3.988, 10.902], [4.3, 7.906, 12.061], [8.525, 0.293, 10.352], [1.141, 4.42, 7.876], [4.697, 5.555, 5.916], [2.736, 6.854, 13.486], [3.764, 2.369, 9.555], [2.021, 5.082, 5.511], [1.091, 3.98, 6.31], [0.805, 9.003, 15.497], [2.314, 9.375, 15.038], [6.965, 6.523, 7.059], [9.455, 8.171, 10.092], [4.897, 5.064, 9.723], [1.003, 6.141, 9.698], [5.476, 10.496, 8.659], [8.459, 7.024, 9.461], [4.266, 1.364, 6.697], [8.49, 2.088, 7.067], [3.159, 6.142, 6.042], [2.283, 10.496, 5.726], [5.021, 10.416, 10.186], [2.18, 6.405, 12.045], [1.252, 3.748, 13.926], [5.513, 6.499, 10.143], [9.384, 10.019, 6.686], [2.674, 8.983, 6.24], [4.204, 9.258, 6.817], [2.622, 1.268, 6.71], [8.585, 3.684, 6.723], [8.774, 4.814, 7.903], [2.877, 6.382, 7.629], [2.7, 1.202, 9.782], [6.706, 0.15, 6.49], [2.934, 7.616, 5.358], [1.292, 8.655, 7.071], [3.681, 4.964, 16.603], [8.154, 0.487, 7.218], [1.854, 2.555, 6.131], [8.52, 9.204, 10.974], [3.28, 5.006, 9.662], [10.021, 0.84, 10.356], [6.528, 2.519, 13.358], [9.471, 7.399, 7.29], [3.94, 1.228, 14.936], [7.084, 4.106, 6.132], [6.498, 7.618, 15.284], [10.428, 3.974, 13.056], [3.421, 10.286, 10.222], [6.838, 7.588, 12.312], [10.009, 3.853, 5.877], [5.543, 4.683, 8.28], [8.446, 9.089, 16.317], [10.399, 7.685, 11.295], [8.044, 8.036, 15.133], [8.304, 9.044, 13.822], [0.298, 1.359, 11.687], [2.164, 1.002, 8.269], [5.619, 7.695, 11.23], [2.068, 5.464, 8.692], [4.136, 6.17, 13.914], [1.784, 1.552, 11.057], [4.881, 0.27, 14.047], [8.352, 6.4, 7.922], [6.032, 5.204, 6.806], [10.206, 9.215, 9.063], [9.384, 3.366, 21.853], [1.879, 10.227, 21.234], [7.489, 4.26, 16.811], [7.346, 6.881, 18.034], [2.623, 8.508, 13.682], [2.395, 5.139, 19.317], [3.321, 8.627, 21.682], [9.158, 4.024, 14.05], [7.611, 4.528, 19.755], [2.117, 4.15, 15.733], [9.963, 8.711, 23.497], [5.801, 3.697, 20.473], [1.909, 1.632, 23.159], [3.09, 1.591, 21.496], [8.844, 8.672, 18.285], [5.022, 5.741, 20.64], [7.628, 3.306, 14.901], [4.138, 3.409, 21.649], [8.696, 1.448, 21.648], [0.768, 0.104, 19.494], [1.851, 7.416, 17.549], [6.82, 4.783, 22.393], [6.042, 0.042, 20.45], [9.72, 3.39, 18.025], [9.775, 7.061, 21.612], [7.222, 7.774, 23.424], [5.946, 6.647, 22.472], [4.638, 3.779, 18.699], [9.89, 10.202, 21.358], [1.514, 3.583, 21.359], [1.99, 8.679, 23.313], [6.833, 2.116, 21.168], [5.243, 9.23, 18.819], [0.636, 6.953, 23.072], [1.733, 6.843, 21.374], [0.092, 8.691, 19.419], [5.986, 7.384, 19.502], [2.083, 1.871, 19.705], [1.902, 5.058, 23.382], [3.644, 1.921, 18.178], [2.425, 0.488, 14.927], [9.984, 1.732, 19.827], [8.707, 1.645, 17.93], [3.608, 8.846, 15.898], [8.729, 5.271, 21.614], [9.84, 6.911, 17.909], [8.674, 5.142, 18.192], [4.443, 1.319, 16.491], [1.079, 6.898, 19.361], [3.033, 5.204, 21.673], [0.521, 3.415, 23.053], [0.097, 0.46, 13.002], [8.392, 8.57, 22.019], [9.905, 1.45, 23.341], [3.5, 8.674, 17.955], [10.234, 5.218, 19.793], [8.492, 1.641, 15.865], [7.389, 10.364, 22.017], [0.902, 3.536, 19.229], [9.926, 5.241, 23.394], [9.133, 6.864, 15.167], [5.406, 8.419, 21.235], [7.431, 6.868, 21.006], [2.843, 8.156, 19.796], [3.951, 6.794, 22.734], [4.317, 0.051, 21.92], [5.378, 1.252, 11.133], [7.661, 8.984, 19.822], [0.454, 6.904, 16.078], [4.64, 1.462, 19.858], [4.572, 6.692, 18.166], [0.697, 10.3, 22.947], [7.952, 8.615, 12.378], [1.732, 6.285, 14.658], [10.373, 5.285, 12.098], [4.884, 4.122, 13.224], [1.996, 2.932, 17.432], [9.734, 10.536, 14.884], [7.222, 0.939, 18.887], [6.272, 4.738, 14.614], [9.876, 10.532, 17.845], [2.465, 10.412, 18.212], [3.689, 2.788, 14.503], [10.198, 2.817, 11.974], [6.56, 1.549, 12.182], [5.78, 5.797, 16.41], [5.048, 8.625, 13.953], [4.864, 2.562, 10.49], [3.748, 5.142, 18.261], [0.597, 5.025, 16.64]]}, "run_times": ["melt and quench of 2 cells with the learned potential PET-MAD, 64 runs (162 atoms): 2,547 to 5,842 s each on 4 vCPUs (AMD EPYC, Intel Xeon).", "r²SCAN relaxation, 128 runs (162 atoms): 96 to 943 s each on 16 vCPUs (AMD EPYC, Intel Xeon).", "HSE06 single point, 4 runs (162 atoms): 410 to 901 s each on 16 vCPUs (AMD EPYC, Intel Xeon)."]}